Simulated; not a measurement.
{"formula": "Fe6Zn2C", "space_group": "P4/mmm", "property": "plasma frequency and Fermi velocity", "method": {"name": "r²SCAN", "program": "The DFT code and BoltzTraP2 26.3.1", "known_error": "In our tests on 28 metals, its plasma frequencies missed the measured ones by 13% in the median and were mostly too high, most of all in the magnets Fe and FeSn, at 1.7 and 2.6 times the measured."}, "notes": ["BoltzTraP2 interpolated the bands from 450 irreducible k-points. The sums over the Fermi surface are at 300 K, without spin–orbit coupling. The plasma frequency is Drude's, unscreened. All electrons are taken to have one mean free path λ, which isn't calculated. Correlations that make electrons heavier are left out.", "These are the figures of the magnetic order that is given, and can change much with that order.", "The remaining notes are on the crystal's structure and ground state.", "r²SCAN puts the magnetic metals Cr, Fe and Co too low in energy beside many of their compounds, so one that has been made can seem unstable, most of all where that element is among its competing phases.", "r²SCAN can give a metal moments that are too large, or that the real one lacks, and can choose the wrong order."], "structure": {"cell": {"a": 3.878, "c": 6.86}, "sites": [["Fe", "2e", 0, 0.5, 0.5], ["Fe", "2f", 0, 0.5, 0], ["Fe", "2g", 0, 0, 0.2787], ["Zn", "2h", 0.5, 0.5, 0.2532], ["C", "1a", 0, 0, 0]], "relaxed_in": "r²SCAN", "starting_structure": "a calculated one, made by putting other elements into a structure from the Materials Project or the Crystallography Open Database and relaxing it with the learned potential PET-OMat"}, "values": {"plasma_frequency_eV": 3.69, "rms_fermi_velocity_1e5_m_per_s": 3.18, "resistivity_times_mean_free_path_1e-16_ohm_m2": 14.6, "lowest_plasma_frequency_eV": 2.97, "highest_plasma_frequency_eV": 4.0, "resistivity_times_mean_free_path_along_best_axis_1e-16_ohm_m2": 12.7, "resistivity_times_mean_free_path_along_worst_axis_1e-16_ohm_m2": 20.8, "spin_polarisation_of_current_percent": 55}, "ground_state": {"method": "r²SCAN", "program": "dft", "energy_above_hull_meV_per_atom": 87, "magnetic_order": "ferromagnetic"}, "notes_on_the_results": {"notes": ["The plasma frequency is 4.00 eV in the ab plane and 2.97 along c, with a root mean square of 3.69.", "The resistivity times λ is 12.7 × 10⁻¹⁶ Ω m² in the ab plane and 20.8 along c, with a harmonic mean of 14.6.", "The mean plasma frequency is 3.25 eV for the majority spin and 1.75 eV for the minority spin, which add in squares. In these sums the two spins have 0.18 and 0.41 states per eV and atom, with root-mean-square velocities of 5.05 and 1.81 × 10⁵ m/s. With one relaxation time, the current's spin polarisation is 55%, in favour of the majority spin."]}, "run_times": {"this_property": ["r²SCAN single point with band energies, 5 runs (9 atoms, 810 k-points, spin-polarised): from 12 s (bands at 84 k-points) to 26 s (bands at 320 k-points) on 16 vCPUs (AMD EPYC), summing to 99 s.", "BoltzTraP2, band interpolation and Boltzmann transport, 3 runs (9 atoms, 12 bands): from 15 s (450 irreducible k-points) to 21 s (192 irreducible k-points) on 4 vCPUs (Intel Xeon), summing to 54 s.", "Together these used 30 vCPU-minutes."]}}